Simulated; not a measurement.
{"formula": "Bi2TeSe2", "space_group": "Immm", "property": "electric field gradients and quadrupole couplings", "method": {"name": "r²SCAN+rVV10", "program": "dft", "known_error": "In our tests on 74 crystals, 83 quadrupole couplings of various elements lay typically 10% from the measured ones, and within 25% four times in five, though small ones can be far off."}, "notes": ["The gradients are for atoms at rest. Vzz is the tensor's principal value of largest size. A coupling is the size of eQVzz/h, for the isotope's tabulated quadrupole moment Q (Stone, IAEA, INDC(NDS)-0833, 2021, and for Bi arXiv:2503.19488). The gradients are calculated with harder PAW data than usual, which can change the gradients at elements other than Bi by about a tenth.", "Spin–orbit coupling is left out, which can move the gradients at and beside Bi and Te. In our tests it moved some heavy elements' by next to nothing, and Bi's in Bi₂Se₃ by over half.", "The remaining notes are on the crystal's structure and ground state.", "Without spin–orbit coupling, the gap in r²SCAN+rVV10 of a compound of Pb, Bi or Po can be far wider than the real one, as it is in PbTe and Bi₂Te₃.", "With spin–orbit coupling a gap in r²SCAN+rVV10 is usually too narrow, so it needn't be nearer the real one than the gap without."], "caution": "The crystal's structure or ground state is in some doubt; see the notes after the results.", "values": {"sites": {"Bi": {"Vzz_1e21_V_per_m2": 18.7, "asymmetry": 0.02, "Vzz_axis": "along b (towards a neighbouring Se)", "isotope": "209Bi", "quadrupole_coupling_size_MHz": 190, "highest_NQR_line_MHz": 31.7}, "Te": {"Vzz_1e21_V_per_m2": -44.9, "asymmetry": 0.16}, "Se": {"Vzz_1e21_V_per_m2": 12.1, "asymmetry": 0.38}}}, "structure": {"cell": {"a": 4.267, "b": 5.841, "c": 13.392}, "sites": [["Bi", "4i", 0, 0, 0.1681], ["Te", "2b", 0, 0.5, 0.5], ["Se", "4j", 0.5, 0, 0.3177]], "relaxed_in": "r²SCAN+rVV10", "starting_structure": "a calculated one from the Alexandria database"}, "ground_state": {"method": "r²SCAN+rVV10", "program": "dft", "energy_above_hull_meV_per_atom": 110, "magnetic_order": "none"}, "notes_on_the_results": {"notes": ["By Löwdin's projections, Bi's p orbital along the axis of Vzz holds 0.74 electrons, and the two across it 0.81 each on average. These counts move charge from anions to cations, so they compare only between sites with like neighbours, and to about 0.03 electron. In our tests an imbalance of under 0.2 electron followed the gradient poorly.", "The remaining notes are on the crystal's structure and ground state.", "Another structure of this formula, one from the Materials Project in space group R3m, lies 109 meV per atom below the crystal."]}, "run_times": {"this_property": ["r²SCAN+rVV10 single point with electric field gradients (5 atoms, 240 k-points, 800 eV cutoff): 36 s on 4 vCPUs (AMD EPYC).", "r²SCAN+rVV10 single point (5 atoms, 240 k-points): 13 s on 4 vCPUs (AMD EPYC).", "Together these used 3.3 vCPU-minutes."]}}